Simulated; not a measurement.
{"formula": "C30H10Eu4O26", "space_group": "P-1", "property": "effective masses", "method": {"name": "r²SCAN+rVV10 without spin–orbit coupling or phonons, as the bare bands' conductivity masses, averaged over each edge's carriers at 300 K", "program": "The DFT code and BoltzTraP2 26.3.1"}, "notes": ["A carrier's mass is the harmonic mean over directions.", "The distance to the next band is the least at one k-point, among the states within 0.1 eV of the edge.", "A density-of-states mass is that of one band with both spins which would hold as many carriers.", "Spin–orbit coupling on its heavy atoms can change the masses markedly.", "The moments are held in their order, which a real crystal may have lost at 300 K. Another order, even of nearly the same energy, can halve or double a heavy mass.", "Values are capped at 50 mₑ. A heavier mass is only rough, and the interpolation's noise can make it far too light.", "Coordinates of k are in the reciprocal axes of the conventional cell.", "The remaining notes are on the crystal's structure and ground state.", "r²SCAN puts Eu's filled 4f levels too high, which narrows the gap of a compound of divalent Eu or closes it, and its volume can be 5% too small. It also binds trivalent Eu too weakly, by about 0.6 eV for each Eu atom beyond its usual error, in our test against measurement.", "Beside the open 4f shell of trivalent Ce, Eu or Yb, the gap in r²SCAN+rVV10 usually opens at the 4f levels, and was 4 to 8 times too narrow in our tests on five oxides.", "r²SCAN+rVV10 can choose the wrong magnetic order, or give one to a crystal that really has none."], "caution": "Some of these results are doubtful; see the notes after them.", "structure": {"cell": {"a": 7.444, "b": 10.309, "c": 11.467, "alpha": 111.25, "beta": 92.76, "gamma": 111}, "sites": [["Eu", "2i", 0.1986, 0.4144, 0.4403], ["Eu", "2i", 0.2442, 0.1008, 0.1352], ["H", "2i", 0.0891, 0.9335, 0.7458], ["H", "2i", 0.1647, 0.8358, 0.7943], ["H", "2i", 0.1632, 0.3337, 0.7542], ["H", "2i", 0.1713, 0.9927, 0.4473], ["H", "2i", 0.3412, 0.7008, 0.2038], ["C", "2i", 0.0704, 0.1932, 0.9108], ["C", "2i", 0.1434, 0.7597, 0.4973], ["C", "2i", 0.1743, 0.3599, 0.9488], ["C", "2i", 0.2095, 0.4139, 0.8535], ["C", "2i", 0.1998, 0.4267, 0.1903], ["C", "2i", 0.2248, 0.4652, 0.0767], ["C", "2i", 0.2995, 0.5688, 0.8818], ["C", "2i", 0.3077, 0.6198, 0.1052], ["C", "2i", 0.3159, 0.9956, 0.4697], ["C", "2i", 0.3277, 0.6179, 0.7734], ["C", "2i", 0.3307, 0.8757, 0.4927], ["C", "2i", 0.3511, 0.6732, 0.01], ["C", "2i", 0.4358, 0.24, 0.4574], ["C", "2i", 0.4526, 0.8436, 0.0592], ["C", "2i", 0.4816, 0.1196, 0.4774], ["O", "2i", -0.015, 0.8968, 0.2039], ["O", "2i", 0.0097, 0.2168, 0.5106], ["O", "2i", 0.0301, 0.1441, -0.0005], ["O", "2i", 0.0479, 0.8358, 0.7523], ["O", "2i", 0.093, 0.4703, 0.2614], ["O", "2i", 0.1413, 0.6467, 0.5197], ["O", "2i", 0.2751, 0.5167, 0.6625], ["O", "2i", 0.2998, 0.1974, 0.364], ["O", "2i", 0.3038, 0.3633, 0.2196], ["O", "2i", 0.3739, 0.096, 0.9543], ["O", "2i", 0.363, 0.9167, 0.1242], ["O", "2i", 0.4035, 0.7598, 0.8], ["O", "2i", 0.4904, 0.6238, 0.4626]], "relaxed_in": "r²SCAN+rVV10", "starting_structure": "a measured one from the Crystallography Open Database"}, "values": {"electron_mass_mₑ": 28, "electron_masses_by_direction_mₑ": {"at 3° from a": 11, "at 13° from [01−1]": "over 50", "at 21° from [111]": "over 50"}, "electron_density_of_states_mass_mₑ": 8.1, "effective_density_of_conduction_states_at_300_K_per_cm3": 5.8e+20, "conduction_bottom_at": "zone-boundary point k = (0, 0, 0.5)", "distance_to_the_next_conduction_band_of_its_spin_eV": 0.0, "distance_to_the_conduction_bottom_of_the_other_spin_eV": 2.61, "hole_mass_mₑ": 6.7, "hole_masses_by_direction_mₑ": {"along a": 2.5, "at 22° from [01−1]": 37, "at 17° from the normal to the ab plane": "over 50"}, "hole_density_of_states_mass_mₑ": 6.0, "effective_density_of_valence_states_at_300_K_per_cm3": 3.7e+20, "valence_top_at": "zone-boundary point k = (0, 0.5, 0)", "distance_to_the_next_valence_band_of_its_spin_eV": 0.01, "distance_to_the_valence_top_of_the_other_spin_eV": 0.03}, "ground_state": {"method": "r²SCAN+rVV10", "program": "dft", "energy_above_hull_meV_per_atom": 142, "magnetic_order": "ferromagnetic", "kind_of_order_is_decided_in_this_method": false}, "notes_on_the_results": {"notes": ["The conduction band comes within 0.02 eV of its bottom at the zone-boundary point k = (0, 0.5, −0.5) too.", "Electrons, whose edge lies at the zone-boundary point k = (0, 0, 0.5): 10.9 mₑ at 3° from a, 95 at 13° from [01−1] and 200 at 21° from [111], with a harmonic mean of 28.1. Their band comes within 0.02 eV of that edge at the zone-boundary point k = (0, 0.5, −0.5), where the gap counts as direct. Their density-of-states mass, that of one band with both spins which would hold as many carriers as all their valleys do, is 8.11 mₑ. At the edge's own wavevector, the next band of its spin lies 0.09 eV higher. Among the states within 0.1 eV of the edge, that vertical distance falls to zero. The other spin's edge lies about 2.61 eV higher.", "The valence band comes within 0.02 eV of its top at the zone-boundary point k = (0, 0.5, −0.5) too.", "Holes, whose edge lies at the zone-boundary point k = (0, 0.5, 0): 2.45 mₑ along a, 37.3 at 22° from [01−1] and 62 at 17° from the normal to the ab plane, with a harmonic mean of 6.66. Their band comes within 0.02 eV of that edge at the zone-boundary point k = (0, 0.5, −0.5), where the gap counts as direct. Their density-of-states mass, that of one band with both spins which would hold as many carriers as all their valleys do, is 5.99 mₑ. At the edge's own wavevector, the next band of its spin lies 0.11 eV lower. Among the states within 0.1 eV of the edge, that vertical distance falls to about 0.01 eV. The other spin's edge lies about 0.03 eV lower.", "HSE06 puts the conduction bottom at Γ, so the electrons' masses may differ from these.", "HSE06 puts the valence top at Γ, so the holes' masses may differ from these.", "The gap of these bands, 0.21 eV, is well under HSE06's, 2.18, so their edges may be other states than the real ones, or have other shapes.", "The remaining notes are on the crystal's structure and ground state.", "Its Eu has a moment of about 6 μB, which marks it as trivalent, or nearly so. The real trivalent ion has no moment in its ground state, since its orbital moment, which is left out here, cancels its spin. r²SCAN+rVV10 also puts its one empty majority-spin 4f level at or just above the Fermi level, which closes any real gap or makes it far too narrow.", "The magnetic order is undecided, since the lowest states are too close to rank with confidence.", "The gap depends on the order: in r²SCAN+rVV10 and on the same k-points, another state, with opposed spins and no net moment, has a gap that is 0.05 eV wider."], "on_the_method": {"known_error": "We have no test on magnets or on bands as narrow as its electrons' and holes', whose masses depend strongly on the functional, and whose real carriers often hop as small polarons."}}, "run_times": {"this_property": ["r²SCAN+rVV10 single point with band energies, 9 runs (70 atoms, 64 k-points, spin-polarised): from 87 s (bands at 2 k-points) to 4.3 min (bands at 160 k-points) on 16 vCPUs (AMD EPYC), summing to 26 min.", "BoltzTraP2, band interpolation and Boltzmann transport (70 atoms, 20 bands, 343 irreducible k-points): 6 s on 4 vCPUs (AMD EPYC).", "Together these used 7.0 vCPU-hours."]}}